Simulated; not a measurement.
{"series": "Reduction of Mo(VI) with only water's ligands, at a net charge of q, to Mo(V), with no proton", "what_changes": "the net charge q, by protons", "about": "These values are gathered from the members' own records, and the series may have further members that aren't given here. A pair of members is compared in the methods that have both. The methods disagree on it if two put it in opposite orders, each by more than any stated margin, and it's otherwise too close to tell if one is within that margin. Signs are counted likewise. A percentage is null where the mean size is within the margin. Agreement between methods doesn't show that they're right.", "quantities": [{"quantity": "standard potential against the hydrogen electrode, in V, with 12 outer waters", "methods_and_checks": ["Single points in def2-TZVPD and SMD water, with any CCSD(T) in a local approximation (DLPNO) and near its basis limit, on B3LYP-D4's structures and vibrations of the lowest forms that a learned potential proposed, at 25 °C. Any CCSD(T) has ωB97M-V's outer waters. All methods share their arrangements, which scatter by about 6 kJ/mol a solute, so small differences between members may be chance. Against 76 potentials that were measured, or follow from measured constants, ωB97M-V's values with 12 outer waters were 0.20 V off on average (34% of their mean size), with a mean error of +0.12. The other methods' average misses were: PBE0-D3(BJ) 0.19, r²SCAN-D4 0.31, CCSD(T) 0.08 (on 12). Between like-charged cases that differ only in the ion or the ligand, the 104 changes were off by 35% of their measured mean size, and 96% of the 83 of 0.2 V or more had the right sign. Within one oxidation state, the 46 changes were off by 14% of their measured mean size, and 100% of the 35 of 0.2 V or more had the right sign. The check of ωB97M-V, whose marks were 0.3 V, 50% and 85%, was passed."], "members": [{"member": "q = +2", "note": "[MoO₂(H₂O)₄]²⁺ + e⁻ ⇌ [MoO(OH)₂(H₂O)₃]⁺.", "ωB97M-V": 0.54, "PBE0-D3(BJ)": 0.41, "r²SCAN-D4": 0.1}, {"member": "q = +1", "note": "[MoO₂(OH)(H₂O)₃]⁺ + e⁻ ⇌ [MoO(OH)₃(H₂O)] + H₂O.", "ωB97M-V": 0.16, "PBE0-D3(BJ)": 0.19, "r²SCAN-D4": -0.22}, {"member": "q = 0", "note": "[MoO₂(OH)₂(H₂O)] + e⁻ ⇌ [MoO(OH)₄]⁻.", "ωB97M-V": 0.14, "PBE0-D3(BJ)": 0.01, "r²SCAN-D4": -0.26}, {"member": "q = −1", "note": "[MoO₃(OH)]⁻ + 2 H₂O + e⁻ ⇌ [MoO(OH)₅]²⁻.", "ωB97M-V": -0.72, "PBE0-D3(BJ)": -1.07, "r²SCAN-D4": -1.18}], "agreement": {"margin": 0.05, "all methods": {"on_each_member's_sign": {"agree": 2, "disagree": 2}, "on_each_pair's_order": {"agree": 5, "disagree": 0, "too_close_to_tell": 1}}, "PBE0-D3(BJ) against ωB97M-V": {"on_each_member's_sign": {"agree": 3, "disagree": 0, "too_close_to_tell": 1}, "on_each_pair's_order": {"agree": 5, "disagree": 0, "too_close_to_tell": 1}, "mean_difference": -0.145, "mean_absolute_difference_as_percent_of_the_mean_size": 41.0, "mean_absolute_difference_in_changes_between_members_as_percent_of_their_mean_size": 30.0}, "r²SCAN-D4 against ωB97M-V": {"on_each_member's_sign": {"agree": 2, "disagree": 2}, "on_each_pair's_order": {"agree": 5, "disagree": 0, "too_close_to_tell": 1}, "mean_difference": -0.42, "mean_absolute_difference_as_percent_of_the_mean_size": 107.7, "mean_absolute_difference_in_changes_between_members_as_percent_of_their_mean_size": 7.4}}}, {"quantity": "standard potential against the hydrogen electrode, in V, with no outer waters", "methods_and_checks": ["Single points in def2-TZVPD and SMD water, with any CCSD(T) in a local approximation (DLPNO) and near its basis limit, on B3LYP-D4's structures and vibrations of the lowest forms that a learned potential proposed, at 25 °C. Each species' form was chosen by ωB97M-V, allowing for outer waters, and so needn't be its lowest without them, or in another method. Against 76 potentials that were measured, or follow from measured constants, ωB97M-V's values with no outer waters were 0.47 V off on average (83% of their mean size), with a mean error of +0.43. The other methods' average misses were: PBE0-D3(BJ) 0.36, r²SCAN-D4 0.27, LC-ωPBE-D3(BJ) 0.44, CCSD(T) 0.29 (on 12). Between like-charged cases that differ only in the ion or the ligand, the 104 changes were off by 29% of their measured mean size, and 99% of the 83 of 0.2 V or more had the right sign. Within one oxidation state, the 46 changes were off by 18% of their measured mean size, and 100% of the 35 of 0.2 V or more had the right sign. The check of ωB97M-V, whose marks were 0.3 V, 50% and 85%, was missed."], "members": [{"member": "q = +2", "note": "[MoO₂(H₂O)₄]²⁺ + e⁻ ⇌ [MoO(OH)₂(H₂O)₃]⁺.", "ωB97M-V": 1.19, "PBE0-D3(BJ)": 1.0, "r²SCAN-D4": 0.75, "LC-ωPBE-D3(BJ)": 1.11}, {"member": "q = +1", "note": "[MoO₂(OH)(H₂O)₃]⁺ + e⁻ ⇌ [MoO(OH)₃(H₂O)] + H₂O.", "ωB97M-V": 0.59, "PBE0-D3(BJ)": 0.4, "r²SCAN-D4": 0.06, "LC-ωPBE-D3(BJ)": 0.55}, {"member": "q = 0", "note": "[MoO₂(OH)₂(H₂O)] + e⁻ ⇌ [MoO(OH)₄]⁻.", "ωB97M-V": 0.09, "PBE0-D3(BJ)": -0.18, "r²SCAN-D4": -0.45, "LC-ωPBE-D3(BJ)": 0.03}, {"member": "q = −1", "note": "[MoO₃(OH)]⁻ + 2 H₂O + e⁻ ⇌ [MoO(OH)₅]²⁻.", "ωB97M-V": -1.35, "PBE0-D3(BJ)": -1.78, "r²SCAN-D4": -1.89, "LC-ωPBE-D3(BJ)": -1.5}], "agreement": {"margin": 0.05, "all methods": {"on_each_member's_sign": {"agree": 3, "disagree": 1}, "on_each_pair's_order": {"agree": 6, "disagree": 0}}, "PBE0-D3(BJ) against ωB97M-V": {"on_each_member's_sign": {"agree": 3, "disagree": 1}, "on_each_pair's_order": {"agree": 6, "disagree": 0}, "mean_difference": -0.27, "mean_absolute_difference_as_percent_of_the_mean_size": 33.5, "mean_absolute_difference_in_changes_between_members_as_percent_of_their_mean_size": 9.9}, "r²SCAN-D4 against ωB97M-V": {"on_each_member's_sign": {"agree": 3, "disagree": 1}, "on_each_pair's_order": {"agree": 6, "disagree": 0}, "mean_difference": -0.512, "mean_absolute_difference_as_percent_of_the_mean_size": 63.7, "mean_absolute_difference_in_changes_between_members_as_percent_of_their_mean_size": 3.8}, "LC-ωPBE-D3(BJ) against ωB97M-V": {"on_each_member's_sign": {"agree": 3, "disagree": 0, "too_close_to_tell": 1}, "on_each_pair's_order": {"agree": 6, "disagree": 0}, "mean_difference": -0.0825, "mean_absolute_difference_as_percent_of_the_mean_size": 10.2, "mean_absolute_difference_in_changes_between_members_as_percent_of_their_mean_size": 4.3}}}]}